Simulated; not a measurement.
{"material": "Nb(110) on Ta₂Si(112) (CuAl₂ structure)", "family": "metal films on silicides and a germanide", "design": {"metal": "Nb(110)", "substrate": "Ta2Si(112)"}, "interface": "Nb(110) on Ta₂Si(112) (CuAl₂ structure)", "metal_structure": "bcc", "model": "A clean film on a clean face, at 0 K. It is strained to a common cell with at least six of its atoms to a layer, and never to a smaller one or a multiple of that, even where the two lattices match, so it usually meets the face at many different sites. The work of adhesion is the work to part them, or twice the metal's surface energy if that is less. The contact angle follows from it by the Young–Dupré equation.", "method": "r²SCAN+rVV10 with PAW at 450 eV, in the DFT code. The learned potential PET-MAD searched for the face's reconstruction and the film's placing, and DFT relaxed the lowest that it found, with the ceramic's lower half held and the film's outer layers rigid. There is no dipole correction. Each material's crystal and surface energy, and an insulator's band edges, were calculated once beforehand, and aren't among this design's timed runs.", "check_against_measurements": {"summary": "No measurement of wetting was found for these crystals, so the values are unchecked. On insulating oxides and halides, the same method's changes were 0.73 J/m² off, against 0.84 for predicting none.", "properties": {}}, "work_of_adhesion_J_per_m2": 4.23, "work_to_part_J_per_m2": 4.23, "work_to_part_before_sides_relax_J_per_m2": 4.78, "work_to_part_by_PET_MAD_J_per_m2": 3.83, "given_back_as_sides_relax_J_per_m2": {"film": 0.37, "ceramic": 0.18}, "contact_angle_degrees": 45, "metal_surface_energy_J_per_m2": 2.48, "ceramic_surface_energy_mean_of_both_faces_J_per_m2": 2.95, "first_layer_above_highest_ceramic_atom_angstrom": 1.92, "first_layer_to_nearest_ceramic_atom": {"Nb–Ta": {"least_angstrom": 2.51, "mean_angstrom": 2.84, "film_atoms": 17, "film_atoms_near_the_least": 11, "near_means_within_angstrom": 0.35}, "Nb–Si": {"least_angstrom": 2.51, "mean_angstrom": 2.94, "film_atoms": 17, "film_atoms_near_the_least": 11, "near_means_within_angstrom": 0.35}}, "in_the_top_angstrom_of_a_cell_of_the_bare_face": "4 Ta and 2 Si", "area_angstrom2": 131.3, "film_principal_strains": [0.0204, -0.0147], "angle_as_laid_between_film_shortest_in_plane_bond_and_face_shortest_repeat_degrees": 44.7, "k_mesh": [3, 2, 1], "crystals": ["Ta₂Si is indexed in I4/mcm, with a = 6.153 Å, c = 5.041 Å, as DFT relaxed it. It started from the Materials Project's entry mp-2783, which PET-MAD relaxed first."], "structure_relaxed_by_PET_MAD": {"cell_angstrom": [[-8.702, 5.028, 0.0], [-8.702, -10.056, 0.0], [0.0, 0.0, 27.332]], "elements": ["Ta", "Ta", "Ta", "Ta", "Ta", "Ta", "Ta", "Ta", "Ta", "Si", "Si", "Si", "Si", "Si", "Si", "Ta", "Ta", "Ta", "Ta", "Ta", "Ta", "Si", "Si", "Si", "Ta", "Ta", "Ta", "Ta", "Ta", "Ta", "Si", "Si", "Si", "Ta", "Ta", "Ta", "Ta", "Ta", "Ta", "Ta", "Ta", "Ta", "Si", "Si", "Si", "Si", "Si", "Si", "Ta", "Ta", "Ta", "Ta", "Ta", "Ta", "Ta", "Ta", "Ta", "Si", "Si", "Si", "Ta", "Ta", "Ta", "Ta", "Ta", "Ta", "Si", "Si", "Si", "Ta", "Ta", "Ta", "Nb", "Nb", "Nb", "Nb", "Nb", "Nb", "Nb", "Nb", "Nb", "Nb", "Nb", "Nb", "Nb", "Nb", "Nb", "Nb", "Nb", "Nb", "Nb", "Nb", "Nb", "Nb", "Nb", "Nb", "Nb", "Nb", "Nb", "Nb", "Nb", "Nb", "Nb", "Nb", "Nb", "Nb", "Nb", "Nb", "Nb", "Nb", "Nb", "Nb", "Nb", "Nb", "Nb", "Nb", "Nb", "Nb", "Nb", "Nb", "Nb", "Nb", "Nb", "Nb", "Nb", "Nb", "Nb", "Nb", "Nb", "Nb", "Nb", "Nb", "Nb", "Nb", "Nb", "Nb", "Nb", "Nb", "Nb", "Nb"], "positions_angstrom": [[-15.227, -4.421, 5.5], [-6.525, 0.607, 5.5], [-6.525, -4.421, 5.5], [-9.463, -0.516, 5.949], [-9.463, -5.545, 5.949], [-0.762, -0.516, 5.949], [-12.288, -0.515, 5.953], [-12.288, -5.543, 5.953], [-3.586, -0.515, 5.953], [-13.018, -3.073, 5.599], [-4.317, 1.955, 5.599], [-4.317, -3.073, 5.599], [-8.735, -3.074, 5.601], [-8.735, -8.103, 5.601], [-8.735, 1.954, 5.601], [-6.526, -6.91, 6.502], [-6.526, 3.147, 6.502], [-6.526, -1.881, 6.502], [-10.878, -3.156, 7.152], [-10.878, -8.184, 7.152], [-10.878, 1.872, 7.152], [-8.704, -1.888, 7.974], [-8.704, -6.916, 7.974], [-8.704, 3.14, 7.974], [-13.798, -4.37, 7.954], [-5.096, 0.658, 7.954], [-5.096, -4.37, 7.954], [-16.659, -4.37, 7.955], [-7.957, 0.658, 7.955], [-7.957, -4.37, 7.955], [-13.05, -1.888, 7.974], [-13.05, -6.916, 7.974], [-4.348, -1.888, 7.974], [-10.877, -0.586, 8.684], [-10.877, -5.614, 8.684], [-2.175, -0.586, 8.684], [-6.528, -7.013, 9.46], [-6.525, 3.07, 9.461], [-6.525, -1.95, 9.473], [-9.454, -3.166, 10.16], [-9.49, -8.211, 10.141], [-9.508, 1.858, 10.105], [-13.094, -0.648, 10.135], [-13.052, -5.654, 10.128], [-4.369, -0.629, 10.166], [-8.688, -0.634, 10.122], [-8.671, -5.659, 10.145], [-8.697, 4.389, 10.161], [-12.232, -3.159, 10.07], [-3.577, 1.863, 10.149], [-3.586, -3.197, 10.152], [-15.237, -4.38, 10.983], [-6.556, 0.674, 10.962], [-6.494, -4.362, 10.934], [-10.901, -0.723, 11.501], [-10.824, -5.683, 11.609], [-2.197, -0.659, 11.604], [-8.609, -4.351, 12.5], [-8.678, -9.531, 12.537], [-8.779, 0.526, 12.312], [-13.892, -1.995, 12.24], [-13.781, -6.863, 12.294], [-4.979, -2.038, 12.315], [-8.029, -6.964, 12.307], [-7.976, 3.011, 12.268], [-7.87, -1.875, 12.3], [-12.982, -4.408, 12.227], [-4.484, 0.586, 12.512], [-4.338, -4.553, 12.589], [-10.858, -3.061, 12.821], [-10.945, -8.15, 12.727], [-10.854, 1.928, 12.729], [-9.767, 3.103, 14.876], [-7.914, 0.986, 14.666], [-5.935, -1.107, 14.689], [-3.91, -3.214, 14.899], [-10.35, -0.359, 14.499], [-8.434, -2.526, 14.872], [-6.48, -4.495, 14.205], [-12.931, -1.34, 14.745], [-11.042, -3.514, 15.313], [-9.15, -5.672, 14.672], [-15.481, -2.584, 14.772], [-13.51, -4.577, 14.677], [-11.65, -6.687, 14.896], [-9.357, -8.728, 14.926], [-15.941, -5.77, 14.638], [-5.3, 2.012, 14.747], [-3.208, -0.141, 14.668], [-0.946, -0.425, 17.163], [-7.613, 2.545, 17.124], [-5.588, 0.472, 17.085], [-3.54, -1.581, 17.149], [-10.17, 1.34, 17.096], [-8.104, -0.677, 17.116], [-6.094, -2.795, 17.083], [-12.763, 0.182, 17.113], [-10.682, -1.796, 17.24], [-8.624, -3.986, 17.153], [-6.62, -5.971, 17.066], [-13.35, -3.017, 17.187], [-11.278, -5.185, 17.26], [-9.161, -7.19, 17.175], [-15.822, -4.257, 17.118], [-13.827, -6.318, 17.15], [-11.743, -8.427, 17.153], [-9.941, 2.995, 19.502], [-7.893, 0.925, 19.502], [-5.846, -1.146, 19.502], [-3.798, -3.216, 19.502], [-10.453, -0.258, 19.502], [-8.405, -2.329, 19.502], [-6.358, -4.399, 19.502], [-13.012, -1.442, 19.502], [-10.964, -3.512, 19.502], [-8.917, -5.582, 19.502], [-15.571, -2.625, 19.502], [-13.524, -4.695, 19.502], [-11.476, -6.765, 19.502], [-9.429, -8.836, 19.502], [-16.083, -5.878, 19.502], [-5.334, 2.108, 19.502], [-3.286, 0.037, 19.502], [-0.983, -0.406, 21.832], [-7.637, 2.551, 21.832], [-5.59, 0.481, 21.832], [-3.542, -1.589, 21.832], [-10.197, 1.368, 21.832], [-8.149, -0.702, 21.832], [-6.102, -2.772, 21.832], [-12.756, 0.185, 21.832], [-10.709, -1.885, 21.832], [-8.661, -3.956, 21.832], [-6.614, -6.026, 21.832], [-13.268, -3.068, 21.832], [-11.22, -5.139, 21.832], [-9.173, -7.209, 21.832], [-15.827, -4.251, 21.832], [-13.78, -6.322, 21.832], [-11.732, -8.392, 21.832]]}, "structure_relaxed_by_DFT": {"cell_angstrom": [[-8.702, 5.028, 0.0], [-8.702, -10.056, 0.0], [0.0, 0.0, 27.332]], "elements": ["Ta", "Ta", "Ta", "Ta", "Ta", "Ta", "Ta", "Ta", "Ta", "Si", "Si", "Si", "Si", "Si", "Si", "Ta", "Ta", "Ta", "Ta", "Ta", "Ta", "Si", "Si", "Si", "Ta", "Ta", "Ta", "Ta", "Ta", "Ta", "Si", "Si", "Si", "Ta", "Ta", "Ta", "Ta", "Ta", "Ta", "Ta", "Ta", "Ta", "Si", "Si", "Si", "Si", "Si", "Si", "Ta", "Ta", "Ta", "Ta", "Ta", "Ta", "Ta", "Ta", "Ta", "Si", "Si", "Si", "Ta", "Ta", "Ta", "Ta", "Ta", "Ta", "Si", "Si", "Si", "Ta", "Ta", "Ta", "Nb", "Nb", "Nb", "Nb", "Nb", "Nb", "Nb", "Nb", "Nb", "Nb", "Nb", "Nb", "Nb", "Nb", "Nb", "Nb", "Nb", "Nb", "Nb", "Nb", "Nb", "Nb", "Nb", "Nb", "Nb", "Nb", "Nb", "Nb", "Nb", "Nb", "Nb", "Nb", "Nb", "Nb", "Nb", "Nb", "Nb", "Nb", "Nb", "Nb", "Nb", "Nb", "Nb", "Nb", "Nb", "Nb", "Nb", "Nb", "Nb", "Nb", "Nb", "Nb", "Nb", "Nb", "Nb", "Nb", "Nb", "Nb", "Nb", "Nb", "Nb", "Nb", "Nb", "Nb", "Nb", "Nb", "Nb", "Nb"], "positions_angstrom": [[-15.227, -4.421, 5.5], [-6.525, 0.607, 5.5], [-6.525, -4.421, 5.5], [-9.463, -0.516, 5.949], [-9.463, -5.545, 5.949], [-0.762, -0.516, 5.949], [-12.288, -0.515, 5.953], [-12.288, -5.543, 5.953], [-3.586, -0.515, 5.953], [-13.018, -3.073, 5.599], [-4.317, 1.955, 5.599], [-4.317, -3.073, 5.599], [-8.735, -3.074, 5.601], [-8.735, -8.103, 5.601], [-8.735, 1.954, 5.601], [-6.526, -6.91, 6.502], [-6.526, 3.147, 6.502], [-6.526, -1.881, 6.502], [-10.878, -3.156, 7.152], [-10.878, -8.184, 7.152], [-10.878, 1.872, 7.152], [-8.704, -1.888, 7.974], [-8.704, -6.916, 7.974], [-8.704, 3.14, 7.974], [-13.798, -4.37, 7.954], [-5.096, 0.658, 7.954], [-5.096, -4.37, 7.954], [-16.659, -4.37, 7.955], [-7.957, 0.658, 7.955], [-7.957, -4.37, 7.955], [-13.05, -1.888, 7.974], [-13.05, -6.916, 7.974], [-4.348, -1.888, 7.974], [-10.877, -0.586, 8.684], [-10.877, -5.614, 8.684], [-2.175, -0.586, 8.684], [-6.524, -6.985, 9.453], [-6.522, 3.105, 9.468], [-6.528, -1.927, 9.467], [-9.424, -3.152, 10.168], [-9.451, -8.206, 10.162], [-9.475, 1.865, 10.122], [-13.093, -0.634, 10.137], [-13.033, -5.642, 10.15], [-4.368, -0.622, 10.176], [-8.687, -0.624, 10.129], [-8.678, -5.646, 10.15], [-8.704, 4.391, 10.183], [-12.267, -3.141, 10.075], [-3.604, 1.876, 10.169], [-3.618, -3.186, 10.166], [-15.228, -4.374, 10.951], [-6.553, 0.665, 10.94], [-6.51, -4.369, 10.926], [-10.91, -0.676, 11.499], [-10.82, -5.624, 11.639], [-2.197, -0.626, 11.633], [-8.623, -4.297, 12.522], [-8.626, -9.474, 12.558], [-8.77, 0.548, 12.329], [-13.895, -1.937, 12.233], [-13.792, -6.817, 12.314], [-4.982, -1.994, 12.327], [-8.032, -6.885, 12.301], [-7.963, 3.039, 12.294], [-7.849, -1.849, 12.278], [-12.988, -4.35, 12.254], [-4.482, 0.621, 12.49], [-4.343, -4.51, 12.57], [-10.855, -2.953, 12.817], [-10.933, -8.113, 12.714], [-10.856, 1.949, 12.74], [-9.782, 3.182, 14.858], [-7.925, 1.02, 14.68], [-5.974, -1.122, 14.702], [-3.921, -3.202, 14.89], [-10.322, -0.318, 14.541], [-8.444, -2.543, 14.843], [-6.488, -4.484, 14.168], [-12.903, -1.309, 14.71], [-11.041, -3.543, 15.248], [-9.101, -5.689, 14.693], [-15.501, -2.586, 14.693], [-13.528, -4.607, 14.693], [-11.678, -6.686, 14.894], [-9.41, -8.69, 14.912], [-15.959, -5.736, 14.654], [-5.315, 2.007, 14.724], [-3.267, -0.118, 14.66], [-0.971, -0.428, 17.112], [-7.625, 2.549, 17.092], [-5.593, 0.474, 17.048], [-3.546, -1.593, 17.101], [-10.169, 1.356, 17.065], [-8.096, -0.674, 17.079], [-6.083, -2.807, 17.054], [-12.75, 0.165, 17.082], [-10.683, -1.823, 17.179], [-8.608, -3.996, 17.099], [-6.589, -5.986, 17.013], [-13.353, -3.027, 17.137], [-11.254, -5.181, 17.195], [-9.146, -7.206, 17.15], [-15.847, -4.268, 17.088], [-13.852, -6.332, 17.123], [-11.759, -8.432, 17.124], [-9.937, 2.982, 19.408], [-7.889, 0.911, 19.408], [-5.842, -1.159, 19.408], [-3.794, -3.23, 19.408], [-10.449, -0.272, 19.408], [-8.401, -2.342, 19.408], [-6.354, -4.413, 19.408], [-13.008, -1.455, 19.408], [-10.96, -3.526, 19.408], [-8.913, -5.596, 19.408], [-15.567, -2.638, 19.408], [-13.52, -4.709, 19.408], [-11.472, -6.779, 19.408], [-9.425, -8.85, 19.408], [-16.079, -5.892, 19.408], [-5.33, 2.094, 19.408], [-3.282, 0.024, 19.408], [-0.979, -0.42, 21.738], [-7.633, 2.538, 21.738], [-5.586, 0.467, 21.738], [-3.538, -1.603, 21.738], [-10.193, 1.355, 21.738], [-8.145, -0.716, 21.738], [-6.098, -2.786, 21.738], [-12.752, 0.172, 21.738], [-10.705, -1.899, 21.738], [-8.657, -3.969, 21.738], [-6.61, -6.04, 21.738], [-13.264, -3.082, 21.738], [-11.216, -5.152, 21.738], [-9.169, -7.223, 21.738], [-15.823, -4.265, 21.738], [-13.776, -6.335, 21.738], [-11.728, -8.406, 21.738]]}, "run_times": ["search of a film's placings with PET-MAD (140 atoms): 69 s on 16 vCPUs (Intel Xeon).", "r²SCAN+rVV10 relaxation of a slab, 5 runs (68 to 140 atoms): 52 to 538 s each on 16 vCPUs (AMD EPYC, Intel Xeon)."]}